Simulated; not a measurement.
{"formula": "Cr2AlC", "space_group": "P6_3/mmc", "property": "dilute substitutional solute", "of": {"solute": "Ru"}, "method": {"name": "r²SCAN supercell, relaxed in a fixed cell and corrected for its strain", "program": "dft", "known_error": "In pure non-magnetic metals, plain r²SCAN missed 22 measured heats of solution by 0.13 eV on average and up to 0.5, 32 changes of volume by 0.6 Å³ and up to 3.8, with transition metals' the worst, and 18 bindings with a vacancy by 0.07 eV and up to 0.2, and all three heats at saturation were 0.3 to 0.7 eV too high; no compound was checked; no magnet was checked in this functional."}, "notes": ["Those differ slightly, which adds to the error of any difference between the runs, and can by itself fail a check.", "One atom of Ru took the place of one of Cr or Al or C in an antiferromagnetic supercell of 96 atoms that repeats every 9.9 Å, and the atoms were relaxed in the fixed cell. Each of three unlike sites was calculated.", "No site between the atoms was calculated. Each relaxation kept its starting symmetry, so a lower form with less would have been missed. Zero-point motion and the entropy of vibrations are left out.", "The remaining notes are on the crystal's structure and ground state.", "r²SCAN can give a metal moments that are too large, or that the real one lacks, and can choose the wrong order."], "caution": "The crystal's structure or ground state is in some doubt; see the notes after the results.", "structure": {"cell": {"a": 2.852, "c": 12.795}, "sites": [["Cr", "4f", "1/3", "2/3", 0.5857], ["Al", "2c", "1/3", "2/3", 0.25], ["C", "2a", 0, 0, 0]], "relaxed_in": "r²SCAN", "starting_structure": "a calculated one from the Materials Project"}, "values": {"replaces": "Cr", "heat_of_solution_from_its_element_eV": 0.24, "chemical_potential_of_the_replaced_atom_for_that_heat_from_its_element_eV": -0.06, "heat_of_solution_at_saturation_eV": 1.58, "change_of_volume_Å3_per_solute_atom": 2.1, "solute_moment_μB": 0.2}, "ground_state": {"method": "r²SCAN", "program": "dft", "energy_above_hull_meV_per_atom": 0, "magnetic_order": "antiferromagnetic"}, "notes_on_the_results": {"notes": ["Its heat of solution on Cr is 0.24 eV, counted from hcp Ru (space group P6_3/mmc). That is for the growth of the host that favours the solute most, with a chemical potential, counted from the element at 0 K, of −0.06 eV for Cr, in equilibrium with elemental C and solid CrAl (structure by analogy). It would be 0.44 eV on Al and 7.18 eV on C, in the growth that favours each. So those differences aren't site preferences. In a growth in which the host is poorest in Cr, the Ru prefers the site of Cr to that of Al by 0.31 eV. In a growth in which the host is poorest in Al, the Ru prefers the site of Cr to that of Al by 0.14 eV. In a growth in which the host is poorest in C, the Ru prefers the site of Cr to that of Al by 0.19 eV. At saturation the heat on Cr is 1.58 eV, with chemical potentials, counted from the elements at 0 K, of −1.28 eV for Ru and 0.00 eV for Cr, in equilibrium with solid Cr₃C₂ from the Materials Project and solid RuAl₂ from the Materials Project. The higher that is, the less dissolves.", "Relaxing moves the nearest atoms: 3 C by 0.03 Å outwards on average. By the cell's stress and the host's bulk modulus, each atom of Ru would swell the crystal by 2.1 Å³, or 19% of a mean atom's volume. The Ru has a moment of 0.18 μB. A real solute's may fluctuate or be screened, which this calculation can't show, and its size and heat depend on it. The cell has a net moment of 0.58 μB, against the solute's.", "The remaining notes are on the crystal's structure and ground state.", "In its magnetic order, a distortion strains the crystal by up to 0.2% and shifts atoms by up to 0.04 Å, which is averaged out in the structure that is given."]}, "run_times": {"this_property": ["Choice of a supercell: 2 s on 16 vCPUs (Intel Xeon).", "r²SCAN single point, 10 runs (spin-polarised): from 21 s (16 atoms, 864 k-points) to 9.1 min (96 atoms, 144 k-points) on 16 vCPUs (AMD EPYC), summing to 27 min.", "r²SCAN single point (96 atoms, 144 k-points, spin-polarised): 7.8 min on 32 vCPUs (AMD EPYC).", "r²SCAN relaxation in a fixed cell, 6 runs (96 atoms, 16 k-points, spin-polarised): from 2.2 min to 4.1 min (both of those: 6 steps) on 16 vCPUs (AMD EPYC), summing to 18 min.", "r²SCAN single point (96 atoms, 16 k-points, spin-polarised): 7.2 min on 16 vCPUs (AMD EPYC).", "Together these used 18 vCPU-hours.", "Its runs, timed or not, include those on the perfect crystal, but not any shared ones behind its elements' energies and its competing phases."]}}